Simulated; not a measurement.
{"formula": "CrMn3N", "space_group": "Pmn2_1", "property": "electric field gradients and quadrupole couplings", "method": {"name": "r²SCAN", "program": "dft", "known_error": "In our tests on 74 crystals, none a known magnet or with a U, 83 quadrupole couplings lay typically 10% from the measured ones, but small ones can be far off, and in four salts with nearly degenerate d orbitals Fe's Mössbauer splittings were mostly 1.6 to 3 times too large."}, "notes": ["The gradients are for atoms at rest. Vzz is the tensor's principal value of largest size. A coupling is the size of eQVzz/h, for the isotope's tabulated quadrupole moment Q (Stone, IAEA, INDC(NDS)-0833, 2021). A site's number counts its element's sites in the structure's order.", "The gradients are those of the magnetic state, whose order, uneven filling of the orbitals or slight distortion can give a site a gradient or an asymmetry that the structure's symmetry forbids. Where it makes a site's atoms differ, the largest is given. An NQR line leaves out the hyperfine field of that order, which would split it.", "The remaining notes are on the crystal's structure and ground state.", "A non-collinear magnetic order, of which none was calculated, may be lower.", "r²SCAN can give a metal moments that are too large, or that the real one lacks, and can choose the wrong order.", "r²SCAN's large moments on Mn made several metals' volumes over 5% too large in our tests."], "caution": "Some of these results are doubtful; see the notes after them.", "structure": {"cell": {"a": 5.724, "b": 4.784, "c": 4.531}, "sites": [["Cr", "2a", 0, 0.1777, 0], ["Mn", "2a", 0, 0.8242, 0.4797], ["Mn", "4b", 0.2504, 0.6905, 0.9772], ["N", "2a", 0, 0.496, 0.7304]], "relaxed_in": "r²SCAN", "starting_structure": "a calculated one from the Alexandria database"}, "values": {"sites": {"Cr": {"Vzz_1e21_V_per_m2": -4.73, "asymmetry": 0.01, "isotope": "53Cr", "quadrupole_coupling_size_MHz": 17.2, "highest_NQR_line_MHz": 8.58}, "Mn1": {"Vzz_1e21_V_per_m2": -5.99, "asymmetry": 0.09, "Vzz_axis": "towards a neighbouring N", "isotope": "55Mn", "quadrupole_coupling_size_MHz": 47.8, "highest_NQR_line_MHz": 14.3}, "Mn2": {"Vzz_1e21_V_per_m2": 3.78, "asymmetry": 0.84, "Vzz_axis": "at 88° to its shortest bond (to N)", "isotope": "55Mn", "quadrupole_coupling_size_MHz": 30.2, "highest_NQR_line_MHz": 8.2}, "N": {"Vzz_1e21_V_per_m2": -1.66, "asymmetry": 0.02, "isotope": "14N", "quadrupole_coupling_size_MHz": 0.821, "highest_NQR_line_MHz": 0.619}}}, "ground_state": {"method": "r²SCAN", "program": "dft", "energy_above_hull_meV_per_atom": 92, "magnetic_order": "ferrimagnetic", "kind_of_order_is_decided_in_this_method": false}, "notes_on_the_results": {"notes": ["By Löwdin's projections, Mn1's d orbitals hold 5.59 electrons, and dxy + dx²−y² − (dxz + dyz)/2 − dz² is −0.06, with z along the axis of Vzz; Mn2's d orbitals hold 5.58 electrons, and dxy + dx²−y² − (dxz + dyz)/2 − dz² is −0.01, with z along the axis of Vzz. These counts move charge from anions to cations, so they compare only between sites with like neighbours, and to about 0.03 electron. A positive imbalance makes Vzz more positive, but uneven p orbitals, which aren't counted, often outweigh it.", "At Cr and N, a coarser mesh of k-points may change the gradient by up to a quarter, or by 0.04 × 10²¹ V/m² where it is small.", "Where the asymmetry is near 1, Vzz's sign and axis say little.", "The remaining notes are on the crystal's structure and ground state.", "Against the structure on which the magnetic orders were first compared, the lowest one's relaxation shifts atoms by up to 0.09 Å."]}, "run_times": {"this_property": ["r²SCAN single point with electric field gradients, 2 runs (10 atoms, spin-polarised): 2.0 min (1,440 k-points) and 4.3 min (3,120 k-points) on 16 vCPUs (AMD EPYC).", "r²SCAN single point (10 atoms, 756 k-points, spin-polarised): 97 s on 16 vCPUs (AMD EPYC).", "Together these used 2.1 vCPU-hours."]}}